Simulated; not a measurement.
{"formula": "Mg4InSn4", "space_group": "I4/m", "property": "orbital make-up of the electronic states", "method": {"name": "r²SCAN, with Löwdin's projections of the states", "program": "our DFT code", "known_error": "In our tests on 61 crystals, our DFT code and VASP agreed within 0.05 eV on a centre and 1 point on a share nine times in ten, but another choice of orbitals often changes a share by 10 to 60% of itself, and typically moves a centre by 0.1 eV, or by 0.3 for an early metal's d and 0.7 for a metal's p."}, "notes": ["Our DFT code projects the states on free atoms' orbitals, made orthogonal by Löwdin's method, and our own script averages over energy, so counts and shares are approximate.", "A shell's centre is the mean energy of the middle 80% of its filled states, over all its element's atoms, and its marks are the means around their 10% and 90% points. Its count includes its share of the bonds, so a formally empty shell has one too.", "Energies are from the Fermi level, and states are counted down to −17 eV. A shell may have gaps between its marks, so its centre is a mean and needn't be a level. Weight in a distant band can pull a mark far out, and the centre too.", "Densities of states are of both spins, and are converged to about 5%, except beside narrow peaks and in dips. Those at the Fermi level are averaged over about 0.1 eV, so beside a steep edge they take in its tail.", "The rest of the states lies in shells that aren't named, such as most elements' outer s, or in no orbital, as between the atoms. Most metals' empty p shells aren't projected on, so their neighbours' counts and shares take in part of that weight.", "These states are calculated without spin–orbit coupling, which would split In 5p and Sn 5p.", "The remaining notes are on the crystal's structure and ground state.", "r²SCAN puts grey tin, the reference for Sn, about 0.1 eV per atom too far below white tin, the metal (against the real difference in Mehl et al., arXiv:2010.07168). So a metal's formation energy can be about 0.1 eV too high for each Sn atom, as our fit to measured intermetallics also finds, with a wide scatter. That changes its energy above the hull only where elemental Sn is a competing phase."], "structure": {"cell": {"a": 11.167, "c": 3.491}, "sites": [["Mg", "8h", 0.3149, 0.361, 0], ["In", "2a", 0, 0, 0], ["Sn", "8h", 0.0464, 0.3192, 0]], "relaxed_in": "r²SCAN", "starting_structure": "a calculated one from the Alexandria database"}, "values": {"filled_shells": {"In 5s": {"electrons_per_atom": 1.6, "centre_eV": -5.33, "lower_mark_eV": -8.2, "upper_mark_eV": -1.5}, "In 5p": {"electrons_per_atom": 2.7, "centre_eV": -3.0, "lower_mark_eV": -7.2, "upper_mark_eV": -0.6}, "Sn 5s": {"electrons_per_atom": 1.8, "centre_eV": -6.82, "lower_mark_eV": -9.5, "upper_mark_eV": -1.9}, "Sn 5p": {"electrons_per_atom": 3.0, "centre_eV": -2.82, "lower_mark_eV": -6.9, "upper_mark_eV": -0.5}}, "states_at_the_fermi_level_per_eV_per_atom": 0.45, "mean_states_per_eV_per_atom_in_ranges_from_the_fermi_level": {"−1.5 to 0 eV": 0.43, "−0.3 to 0 eV": 0.43, "0 to 0.3 eV": 0.43, "0 to 1.5 eV": 0.43}, "shares_at_the_fermi_level_percent": {"Sn 5p": 61, "In 5p": 12, "Sn 5s": 7, "In 5s": 3, "the rest": 18}, "states_at_the_fermi_level_per_eV_per_atom_of_its_element": {"In 5s": 0.11, "In 5p": 0.47, "Sn 5s": 0.071, "Sn 5p": 0.62}}, "ground_state": {"method": "r²SCAN", "program": "our DFT code", "energy_above_hull_meV_per_atom": 167, "magnetic_order": "none"}, "notes_on_the_results": {"notes": ["Within 1.5 eV of the Fermi level the density of states, per eV and atom and averaged over about 0.1 eV, is highest (0.49) at −0.65 eV. Within 1.5 eV of the Fermi level it is lowest (0.37) at +1.40 eV."]}, "run_times": {"this_property": ["Our DFT code, r²SCAN single point with density of states (9 atoms, 11×11×11 k-mesh, 20×20×20 k-mesh for the density of states): 59 s on 16 vCPUs (AMD EPYC)."]}}